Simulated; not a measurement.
{"formula": "SrMg2Ir", "space_group": "Cmcm", "property": "relaxed structure and formation energy", "method": {"name": "r²SCAN", "program": "our DFT code", "known_error": "On alloys and other crystals with few anions or none in our tests, it missed measured formation enthalpies by 0.05 eV per atom and volumes by 1.5% on average. Its competing phases and elements may have used one too. Put on one zero, their energies agreed within 0.13 meV per atom in nine of ten, but about one magnetic run in fifty ended in another state."}, "notes": ["A learned potential took the relaxation's first steps, and DFT finished it. No distortion of lower symmetry was looked for, except any that an order of spins or orbitals brings, so the crystal may be unstable against one.", "The values with spin–orbit coupling rest on a further run, with no atom moved. All the others leave it out. In our tests on six compounds, our DFT code and VASP differed by 0.01 eV per atom on average in the coupling's effect on the formation energy.", "The hull is built from a list of measured and predicted phases of these elements, in the same method. Most of those were relaxed by a learned potential and then loosely by DFT, which in a few left the potential's cell as it was.", "In our tests the cohesive energies of 22 transition metals missed by 0.4 eV per atom on average, and a compound carries its elements' errors in proportion.", "The states at the Fermi level are averaged over about 0.1 eV.", "The formation energy is relative to fcc Sr (ferromagnetic in r²SCAN, unlike the real metal; the moments lower it by about 8 meV per atom), hcp Mg and fcc Ir.", "Our list of phases has no other structure of this formula, so none was compared."], "values": {"formation_energy_eV_per_atom": -0.324, "energy_above_hull_meV_per_atom": 0, "cohesive_energy_eV_per_atom": 3.41, "band_gap_eV": 0.0, "states_at_fermi_level_per_eV_per_atom": 0.48, "unenhanced_sommerfeld_coefficient_mJ_per_K2_per_mol_of_atoms": 1.13, "density_g_per_cm3": 5.64, "volume_Å3_per_atom": 24.19, "magnetic_order": "none", "formation_energy_with_spin_orbit_eV_per_atom": -0.303, "band_gap_with_spin_orbit_eV": 0.0, "states_at_fermi_level_with_spin_orbit_per_eV_per_atom": 0.5, "dimensions_of_bonding": 3, "is_polar": false, "nearest_neighbours_Å": {"Mg–Ir": 2.71, "Sr–Ir": 3.15}, "neighbours": {"Sr": "3 Ir (1 at 3.15 and 2 at 3.23 Å) and 10 Mg (2 at 3.41, 4 at 3.59 and 4 at 3.63 Å)", "Mg": "3 Ir (2 at 2.71 and 1 at 2.74 Å), 3 Mg (2 at 2.94 and 1 at 3.01 Å) and 5 Sr (1 at 3.41, 2 at 3.59 and 2 at 3.63 Å)", "Ir": "6 Mg (4 at 2.71 and 2 at 2.74 Å) and 3 Sr (1 at 3.15 and 2 at 3.23 Å)"}, "lowest_mixture_of_other_formulas": [{"formula": "Mg3Ir", "space_group": "P6_3cm", "share_of_atoms": 0.667, "formation_energy_eV_per_atom": -0.35, "structure_is_from": "the Materials Project"}, {"formula": "Sr6Ir", "space_group": "Pnma", "share_of_atoms": 0.233, "formation_energy_eV_per_atom": -0.158, "structure_is_from": "Alexandria"}, {"formula": "SrIr", "space_group": "P6_3/mmc", "share_of_atoms": 0.1, "formation_energy_eV_per_atom": -0.361, "structure_is_by_analogy": true}], "energy_above_that_mixture_meV_per_atom": -17}, "structure": {"cell": {"a": 4.323, "b": 11.097, "c": 8.067}, "sites": [["Sr", "4c", 0, 0.0515, 0.25], ["Mg", "8f", 0, 0.3268, 0.0636], ["Ir", "4c", 0, 0.7678, 0.25]], "relaxed_in": "r²SCAN", "before_relaxation": {"source": "a calculated one, made by putting other elements into a structure from the Materials Project or the Crystallography Open Database and relaxing it with the learned potential PET-OMat", "space_group": "Cmcm", "cell": {"a": 4.326, "b": 11.16, "c": 8.121}, "sites": [["Sr", "4c", 0, 0.0521, 0.25], ["Mg", "8f", 0, 0.3272, 0.0629], ["Ir", "4c", 0, 0.7675, 0.25]]}}, "notes_on_the_results": {"notes": ["The relaxed crystal is itself among the listed phases, one from OQMD.", "No lower state came from starting with parallel or opposed spins."]}, "run_times": {"relaxation_and_ground_state": ["The learned potential PET-MAD, first guess at the structure, which DFT may not use (8 atoms): 11 s on 4 vCPUs (Intel Xeon).", "Our DFT code, r²SCAN single point, 6 runs (8 atoms): from 11 s (192 k-points, light settings) to 35 s (192 k-points, spin-polarised, light settings) on 4 vCPUs (AMD EPYC), summing to 2.1 min.", "Our DFT code, r²SCAN single point, 4 runs (16 atoms, 96 k-points, spin-polarised, light settings): 11 to 16 s each on 16 vCPUs (AMD EPYC), summing to 51 s.", "Our DFT code, r²SCAN relaxation, 2 runs (8 atoms, 4 steps): 11 s (240 k-points) and 15 s (432 k-points) on 16 vCPUs (AMD EPYC).", "Our DFT code, r²SCAN single point with band energies (8 atoms, 240 k-points, bands at 193 k-points): 9 s on 16 vCPUs (AMD EPYC).", "Our DFT code, r²SCAN single point with density of states (8 atoms, 108 k-points, 864-point k-mesh for the density of states): 11 s on 16 vCPUs (AMD EPYC).", "Our DFT code, r²SCAN+SOC single point with density of states (8 atoms, 108 k-points, 864-point k-mesh for the density of states): 28 s on 16 vCPUs (AMD EPYC).", "Together these used 42 vCPU-minutes."]}}